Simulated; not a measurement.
{"formula": "PdAuZn", "space_group": "I4mm", "property": "Mössbauer parameters", "of": {"nucleus": "197Au"}, "method": {"name": "r²SCAN", "program": "dft", "known_error": "Those of linear gold(I) were 11 to 38% too small, and those of square-planar gold(III) up to 1.9 mm/s off, most of all where the measured one is near zero."}, "notes": ["Spin–orbit coupling is left out, which can move the gradients at and beside Au. In our tests it moved some heavy elements' by next to nothing, and Bi's in Bi₂Se₃ by over half."], "values": {"sites": {"Au": {"isomer_shift_mm_per_s": null, "quadrupole_splitting_mm_per_s": -0.33, "Vzz_1e21_V_per_m2": -3.11, "asymmetry": 0, "Vzz_axis": "along c"}}}, "structure": {"cell": {"a": 2.99, "c": 10.2}, "sites": [["Pd", "2a", 0, 0, 0], ["Au", "2a", 0, 0, 0.3095], ["Zn", "2a", 0, 0, 0.6452]], "relaxed_in": "r²SCAN", "starting_structure": "a calculated one from the Alexandria database"}, "ground_state": {"method": "r²SCAN", "program": "dft", "energy_above_hull_meV_per_atom": 44, "magnetic_order": "none"}, "notes_on_the_results": {"notes": ["The parameters are for atoms at rest. Velocities are for the γ ray of 77.3 keV. The splitting has the sign of eQVzz, for the ground level's tabulated quadrupole moment Q of +547 mb (Stone, IAEA, INDC(NDS)-0833, 2021).", "At Au the isomer shift comes out as +1.20 mm/s.", "By Löwdin's projections in the DFT code, Au's d orbitals hold 9.78 electrons, and dxy + dx²−y² − (dxz + dyz)/2 − dz² is 0.00, with z along the axis of Vzz. These counts move charge from anions to cations, so they compare only between sites with like neighbours, and to about 0.03 electron. A positive imbalance makes Vzz more positive, but uneven p orbitals, which aren't counted, often outweigh it.", "The isomer shift is against a source in Pt, from the density at the nucleus by a straight line that is fitted to the measured shifts of 12 sites. It misses those by nearly a fifth of their range, so the shift isn't given as a value."]}, "run_times": {"this_property": ["r²SCAN single point with electric field gradients (3 atoms, 21,952 k-points): 79 s on 4 vCPUs (Intel Xeon).", "r²SCAN single point with electric field gradients on a coarser k-mesh as a check (3 atoms, 9,000 k-points): 39 s on 4 vCPUs (Intel Xeon).", "r²SCAN single point (3 atoms, 4,608 k-points): 42 s on 4 vCPUs (Intel Xeon).", "Together these used 11 vCPU-minutes."]}}